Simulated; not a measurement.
{"formula": "CsKLiCl3", "space_group": "Cmcm", "property": "effective masses", "method": {"name": "r²SCAN+rVV10 without spin–orbit coupling or phonons, as the bare bands' conductivity masses, averaged over each edge's carriers at 300 K", "program": "The DFT code and BoltzTraP2 26.3.1", "known_error": "We have no test on bands as narrow as its holes', whose masses depend strongly on the functional, and whose real carriers often hop as small polarons, while in our tests the electrons' masses of 12 semiconductors were 8% off HSE06's."}, "notes": ["A carrier's mass is the harmonic mean over directions.", "The distance to the next band is the least at one k-point, among the states within 0.1 eV of the edge.", "The remaining notes are on the crystal's structure and ground state.", "The gap of a halide in r²SCAN+rVV10 is typically 25 to 35% too narrow, by our tests."], "structure": {"cell": {"a": 4.331, "b": 14.518, "c": 11.721}, "sites": [["Cs", "4c", 0, 0.264, 0.25], ["K", "4a", 0, 0, 0], ["Li", "4c", 0, 0.5438, 0.25], ["Cl", "4c", 0, 0.956, 0.25], ["Cl", "8f", 0, 0.3672, 0.5851]], "relaxed_in": "r²SCAN+rVV10", "starting_structure": "a calculated one from the Alexandria database"}, "values": {"electron_mass_mₑ": 0.47, "electron_masses_by_direction_mₑ": {"along a": 0.45, "along c": 0.47, "along b": 0.47}, "electron_density_of_states_mass_mₑ": 0.46, "effective_density_of_conduction_states_at_300_K_per_cm3": 7.8e+18, "conduction_bottom_at": "Γ", "distance_to_the_next_conduction_band_eV": 0.86, "hole_mass_mₑ": 5.6, "hole_masses_by_direction_mₑ": {"along a": 2.6, "along b": 7.9, "along c": 37}, "hole_density_of_states_mass_mₑ": 6.9, "effective_density_of_valence_states_at_300_K_per_cm3": 4.6e+20, "valence_top_at": "Γ", "distance_to_the_next_valence_band_eV": 0.0}, "ground_state": {"method": "r²SCAN+rVV10", "program": "dft", "energy_above_hull_meV_per_atom": 36, "magnetic_order": "none"}, "run_times": {"this_property": ["r²SCAN+rVV10 single point with band energies, 5 runs (12 atoms, 24 k-points): from 8 s (bands at 56 k-points) to 20 s (bands at 320 k-points) on 16 vCPUs (Intel Xeon), summing to 64 s.", "BoltzTraP2, band interpolation and Boltzmann transport (12 atoms, 11 bands, 201 irreducible k-points): 5 s on 4 vCPUs (AMD EPYC).", "Together these used 17 vCPU-minutes."]}}